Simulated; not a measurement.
{"formula": "Tl2Cu3(AsF6)F6", "space_group": "R-3m", "property": "magnetic ground state among collinear orders", "method": {"name": "r²SCAN+rVV10", "program": "dft", "known_error": "On oxides and halides that come out as metals without a U in our tests, it told rightly whether a magnet has a net moment or is an antiferromagnet in 25 of 44, and gave moments to 32 of 38 that have no magnetic order. Its competing phases and elements may have used any of our builds. Put on one zero, their energies agreed within 0.13 meV per atom in nine of ten, but about one magnetic run in fifty ended in another state."}, "notes": ["The moments are spins alone, and a site's is that within a sphere whose radius is about 0.4 of its atom's shortest bond.", "A label such as F2 counts that element's sites, in the structure's order.", "The values with spin–orbit coupling rest on a further run, with no atom moved and the spins started along c. All the others leave it out.", "Without a U, r²SCAN+rVV10 can turn an insulating oxide or halide with moments into a metal.", "r²SCAN+rVV10 can give a metal moments that are too large, or that the real one lacks, and can choose the wrong order."], "caution": "Some of these results are doubtful; see the notes after them.", "structure": {"cell": {"a": 6.829, "c": 20.721}, "sites": [["Tl", "6c", 0, 0, 0.406], ["Cu", "9d", 0.5, 0, 0.5], ["As", "3a", 0, 0, 0], ["F", "18h", 0.1206, 0.8794, 0.9517], ["F", "18h", 0.1378, 0.8622, 0.1975]], "relaxed_in": "r²SCAN+rVV10", "starting_structure": "a calculated one from the Alexandria database"}, "values": {"magnetic_order": "ferromagnetic", "kind_of_order_is_decided_in_this_method": false, "net_moment_μB_per_formula_unit": 2.0, "magnetisation_T": 0.084, "site_moments_μB": {"Cu": 0.54, "F2": 0.07}, "spin_polarisation_at_fermi_level_percent": -100, "whole_band_gap_of_the_insulating_spin_eV": 2.52, "with_spin_orbit": {"sizes_of_spin_moments_μB": {"Cu": 0.54}, "net_spin_moment_μB_per_formula_unit": 2.0}, "without_it_on_the_same_k_points": {"sizes_of_spin_moments_μB": {"Cu": 0.54}, "net_spin_moment_μB_per_formula_unit": 2.0}, "list_of_orders": [{"order": "parallel spins", "energy_meV_per_magnetic_atom": 0}, {"order": "spins opposed in none of the Cu–Cu pairs at 3.41 Å, none at 5.91 Å and all at 7.18 Å", "energy_meV_per_magnetic_atom": 0.0}, {"order": "spins opposed in 1/3 of the Cu–Cu pairs at 3.41 Å, 2/3 at 5.91 Å and 2/3 at 7.18 Å", "energy_meV_per_magnetic_atom": 4.1}, {"order": "spins opposed in 2/3 of the Cu–Cu pairs at 3.41 Å, 1/3 at 5.91 Å and 1/3 at 7.18 Å", "energy_meV_per_magnetic_atom": 6.1}]}, "ground_state": {"method": "r²SCAN+rVV10", "program": "dft", "energy_above_hull_meV_per_atom": 69}, "notes_on_the_results": {"notes": ["By their coarse meshes of k-points, the list's energies can be several meV off.", "The polarisation is averaged over about 0.1 eV, and is negative since it favours the minority spin.", "The magnetic order is undecided, since the lowest states are too close to rank with confidence. One of them has opposed spins and no net moment, and the values are for another.", "This is the lowest state found from seven collinear starts. The list's distances and energies, per Cu, are from rougher runs with fewer k-points, on the structure relaxed from parallel spins. With the full k-points, and relaxed only where that promised a gain, the best other state lies within 0.1 meV per Cu of it. The list leaves out further states, from +9.8 up.", "The ground state's Fermi level lies less than 0.1 eV above a gap of about 1.0 eV, with 1 electron between them for every 18 atoms, and about 0.8 eV below a gap of about 0.6 eV, with 2 holes between them for every 18 atoms. It is a half-metal, with its gap in the majority spin."]}}